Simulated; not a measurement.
{"property": "core-level binding energies and their shifts (XPS)", "surface": "bare C54-TiSi₂(001)", "species": "MeNH2 (methylamine), adsorbed whole. Its N is bonded to 1 Ti of the surface.", "structure_from": "r²SCAN+rVV10 in our DFT code relaxed it, after a search with a learned potential. It's the lowest structure found in which the adsorbate stays whole, and its reactions, which may lead lower, weren't searched for. In that functional it lies at -1.51 eV from the clean slab and the free adsorbate.", "series": ["Core levels after adsorption of ammonia and the methylamines on bare C54-TiSi₂(001), changing the number of methyl groups", "Core levels after adsorption of ammonia and the primary amines, RNH2, on bare C54-TiSi₂(001), changing the group R", "Core levels after adsorption of MeNH2 on bare silicides and aluminides, changing the compound"], "slab": "The slab was cut from the bulk crystal, with 4 atomic layers. The lowest 2 are held at the bulk's places. Here its cell has 32 Ti, 64 Si, C, N and 5 H in all, on 1.57 nm², which makes 0.64 of the added species per nm². This four-layer slab takes a slight (2×1) distortion, which is calculated and not a measured one. The clean face is metastable, as a rearranged form of a slab of 96 atoms lies about 1.1 eV lower in r²SCAN+rVV10.", "definition": "A binding energy is the energy that takes one electron out of that atom's core shell, with the other electrons relaxed and the nuclei held, as in the main line of an X-ray photoelectron spectrum (XPS). It counts from the Fermi level. For a shift from a gas, the clean face's work function is added. A shift is this line less the other, so that a positive one is a higher binding energy. Its initial-state part is the change in the depth of the shell's Kohn–Sham level without a hole, and its final-state part is the rest, which is negative where the hole is better screened. Satellites, multiplets and vibrations are left out.", "method": "Plane-wave PAW DFT in VASP 6.6.1, in r²SCAN, RPBE and PBEsol, all on that one structure, with a cutoff of 450 eV, real-space projectors, Gaussian smearing of 0.15 eV, a Γ-centred 3×3 mesh, and the Coulomb kernel cut off across the vacuum. The PAW files are Ti_sv, Si_GW, C, N_GW and H. Each energy is the difference of two self-consistent total energies, with and without the hole (ΔSCF). The hole is spherical and has no spin, and the rest of the core is frozen. The runs have no spin. The electron goes to the Fermi level. Our own classical correction, for a charge and its mirror image with the calculated dipole, takes out the repulsion of the hole's periodic images. Charges are Bader's, from critic2, and count the hole's own. They're only a rough guide to a shift, since a hole makes its atom's basin swell, and the border between two atoms of one element moves easily. So a species' gain of Bader electrons overstates what the hole draws from the slab, most of all where its atom is bonded to the surface. A bond here is a distance within about 0.4 Å of the sum of two covalent radii.", "scale": "The calculation gives only differences, so each functional is made to match one measured line of each element, which no shift depends on: N 1s at 405.52 eV in NH3 gas (as given by Jana and Herbert, 2023); C 1s at 290.84 eV in CH4 gas (as given by Wang and Chong, 2025); Ti 2p3/2 at 453.8 eV from the Fermi level in titanium (as given by the X-Ray Data Booklet); Si 2p3/2 at 107.1 eV in SiH4 gas (our estimate from the 107.3 eV that Ozaki et al., 2016 give for Si 2p, which we take for the doublet's centre).", "known_errors": "Our lab check was on faces of metals, clean and with atoms or small molecules. r²SCAN missed 19 measured shifts of the substrate's own top atoms by 0.07 eV on average, or 20% of their mean size (RPBE by 0.06 eV and PBEsol by 0.06 eV), and by 0.1 at most, and had the right sign in 15 of the 15 of 0.2 eV or more. It missed 34 binding energies by 0.20 eV on average, or 0.05% (RPBE by 0.26 eV and PBEsol by 0.27 eV), and by 0.7 at most. In a change of those from one species or surface to another it missed by 0.29 eV, or 23% of the changes' mean size. That met our own marks. It had no case like this one, with such a species on this sort of substrate, so these values' errors may be larger. The scale of Ti is set in a metallic crystal, and carries over to other materials less well. On such scales r²SCAN's binding energies of gases were off from measurements by -0.1 to +0.1 eV for Sn, -1.2 to -0.3 eV for Ti, -1.1 to -0.3 eV for Cr, +0.3 to +0.4 eV for Fe and +0.2 to +0.9 eV for Co (at most 0.3%), and no other element was tested. A distance between such a line and another element's has that error too, and shifts between like compounds should be surer. On the molecules by which we chose the PAW files, r²SCAN's shifts differed on average from those of all-electron PySCF, whose whole core relaxes, by 0.04 eV for N (1%; 8 molecules; 0.02 eV in the final-state part alone), 0.05 eV for C (1%; 10 molecules; 0.03 eV in the final-state part alone), 0.09 eV for Ti (3%; 3 molecules; 0.10 eV in the final-state part alone) and 0.18 eV for Si (7%; 6 molecules; 0.11 eV in the final-state part alone). In tests on Al, Cu or Ru, a line moved by 0.02 eV on average and 0.07 at most with the holes twice as far apart, at the same coverage (6 holes, in PBEsol); by 0.01 eV on average and 0.02 at most with a finer k-mesh (6 holes, in PBEsol); by 0.04 eV on average and 0.14 at most with a cutoff of 600 eV and exact projectors (6 holes, in r²SCAN). At the top of a tall species the holes' distance moved one by 0.11 eV. No thicker slab of a metal was tested. No shift of a surface species from a free molecule was checked against measurements, and such a one also has the error of the face's vacuum level. The lines are for this coverage, and include the field of the species in the other cells. In three PBEsol tests outside metals, a quarter of the coverage moved a line by 0.14 to 0.37 eV, or 14 to 27% of the species' change to the vacuum level. A line also depends on its structure: bonds 0.02 Å shorter moved one molecule's Hf 4f by 0.22 eV.", "substrate": {"about": "Its own lines are of a hole in a supercell of 108 atoms of the bulk crystal, at the slab's calculated lattice. The scales' crystals have lattices of their own, so even a pure metal's line can differ a little from the one that sets its scale.", "binding_energy_eV": {"Ti 2p3/2": {"r²SCAN": 453.35, "RPBE": 453.39, "PBEsol": 453.36}, "Si 2p3/2": {"r²SCAN": 98.97, "RPBE": 99.08, "PBEsol": 99.16}}, "clean_face's_work_function_eV": {"r²SCAN": 3.76, "RPBE": 3.66, "PBEsol": 3.84}, "work_function_with_the_species_in_r²SCAN_eV": 3.25}, "lines": [{"line": "N 1s", "atom": "N1", "which_is": "N in MeNH2, bonded to 2 H and C, and to Ti of the surface", "atoms_like_it_with_itself": 1, "bond_lengths_ang": {"H": [1.02, 1.02], "C": [1.48], "surface Ti": [2.24]}, "height_over_the_clean_face's_outermost_heavy_atom_ang": 2.3, "binding_energy_eV": {"r²SCAN": 400.66, "RPBE": 400.57, "PBEsol": 400.58}, "shifts": [{"from": "free MeNH2's N bonded to 2 H and C", "eV": {"r²SCAN": -0.67, "RPBE": -0.85, "PBEsol": -0.72}, "initial-state_part_in_r²SCAN_eV": 2.16, "final-state_part_in_r²SCAN_eV": -2.83}], "in_r²SCAN": {"bader_charge_without_and_with_the_hole_e": [-1.27, -1.31], "species'_gain_of_bader_electrons_with_the_hole": 0.41, "correction_for_the_hole's_images_already_included_eV": -0.02}}, {"line": "C 1s", "atom": "C2", "which_is": "C in MeNH2, bonded to 3 H and N", "atoms_like_it_with_itself": 1, "bond_lengths_ang": {"H": [1.09, 1.09, 1.09], "N": [1.48]}, "height_over_the_clean_face's_outermost_heavy_atom_ang": 3.1, "binding_energy_eV": {"r²SCAN": 286.71, "RPBE": 286.59, "PBEsol": 286.54}, "shifts": [{"from": "free MeNH2's C bonded to 3 H and N", "eV": {"r²SCAN": -1.14, "RPBE": -1.31, "PBEsol": -1.23}, "initial-state_part_in_r²SCAN_eV": 1.22, "final-state_part_in_r²SCAN_eV": -2.36}], "in_r²SCAN": {"bader_charge_without_and_with_the_hole_e": [0.3, -0.82], "species'_gain_of_bader_electrons_with_the_hole": 0.4, "correction_for_the_hole's_images_already_included_eV": -0.04}}, {"line": "Ti 2p3/2", "atom": "Ti3", "which_is": "surface Ti bonded to 8 Si, and to N of the species", "atoms_like_it_with_itself": 1, "bond_lengths_ang": {"Si": "2.58 to 2.92", "species N": [2.24]}, "height_over_the_clean_face's_outermost_heavy_atom_ang": 0.1, "binding_energy_eV": {"r²SCAN": 454.02, "RPBE": 454.0, "PBEsol": 453.97}, "shifts": [{"from": "the substrate's own line", "eV": {"r²SCAN": 0.67, "RPBE": 0.61, "PBEsol": 0.61}, "initial-state_part_in_r²SCAN_eV": 1.0, "final-state_part_in_r²SCAN_eV": -0.33}], "in_r²SCAN": {"bader_charge_without_and_with_the_hole_e": [1.33, 0.93], "correction_for_the_hole's_images_already_included_eV": 0.0}}], "agreement_of_the_functionals": {"shifts_whose_sign_they_agree_on": 3, "shifts_whose_sign_they_disagree_on": 0, "their_mean_span": "0.13 eV, or 16% of the shifts' mean size"}, "clean_face's_top_atoms'_binding_energies_in_r²SCAN_eV": ["Ti bonded to 8 Si, 0.1 Å deep: 453.74", "Ti bonded to 10 Si, 2.2 Å deep: 453.35", "Ti bonded to 10 Si, 2.1 Å deep: 453.68"], "structure": {"about": "In Å, with z along the outward normal. The atoms with lines are numbered, and the rest of the species and the slab's nearest atoms follow.", "cell_ang": [[12.547, 0.0, 0.0], [-1.763, 12.492, 0.0], [0.0, 0.0, 21.0]], "atoms": ["N1 0.00 0.00 0.00", "C2 -1.05 -0.64 0.82", "Ti3 0.03 -0.07 -2.24", "H -0.88 -0.48 1.89", "H -2.02 -0.23 0.54", "H -1.06 -1.71 0.61", "H 0.91 -0.36 0.26", "H 0.03 1.00 0.20", "Si -0.39 1.23 -4.43", "Si 0.86 -2.54 -2.36", "Si 0.54 -1.37 -4.47", "Si 1.95 1.87 -2.30", "Si -2.69 0.63 -2.38", "Si 2.83 -0.51 -2.31", "Si -0.85 2.64 -2.27", "Si -1.67 -2.45 -2.38", "Ti -2.16 -0.89 -4.41", "Ti 2.33 0.67 -4.51"]}, "run_times": ["the ground state of a slab in VASP, in PBEsol and then RPBE and then r²SCAN (103 atoms): 3,122 s on 16 vCPUs (Intel Xeon).", "a core hole of a slab in VASP, in PBEsol and then RPBE and then r²SCAN, 3 runs (103 atoms): 3,086 to 3,870 s each on 16 vCPUs (AMD EPYC, Intel Xeon)."]}